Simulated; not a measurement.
{"formula": "BaGeF6", "space_group": "R-3m", "property": "point defect", "of": {"defect": "Ga on Ge's site"}, "method": {"name": "HSE06 supercell at one k-point, with the atoms held where r²SCAN left them after a search in PBEsol, and corrected for its size", "program": "VASP 6.6.1, with our DFT code for the band gap and the permittivities, and pydefect 0.10.1 for the correction", "known_error": "Only two deep acceptors' levels were checked, which were 0.06 and 0.13 eV deeper than measured; it binds localised holes less deeply than our study in r²SCAN, by up to 2 eV in the widest gaps."}, "notes": ["Charges from +1 to −1 were calculated, in a supercell of 64 atoms whose images lie 9.7 Å apart. There, at one mean-value k-point, away from Γ, VASP relaxed eight defect structures with PBEsol, and then, with r²SCAN, the best at each charge that the defect held. A relaxation stops, often at its first step in the second functional, once it is predicted to gain under 4 meV more in the first or 8 meV in the second, and that gain is counted. One that runs out of steps may have up to 50 meV left. The size correction (after Kumagai and Oba) uses a static permittivity of 7.4 to 7.7 by axis.", "Only the nearest neighbours are listed, so longer bonds may be left out.", "The remaining notes are on the crystal's structure and ground state.", "The gap of a halide in r²SCAN is typically 25 to 35% too narrow, by our tests."], "caution": "Some of these results are doubtful; see the notes after them.", "structure": {"cell": {"a": 7.341, "c": 7.107}, "sites": [["Ba", "3a", 0, 0, 0], ["Ge", "3b", 0, 0, 0.5], ["F", "18h", 0.1137, 0.8863, 0.6515]], "relaxed_in": "r²SCAN", "starting_structure": "a measured one from the Crystallography Open Database"}, "values": {"host_band_gap_eV": 8.56, "stable_charges": [0, -1], "further_charges_may_be_stable": true, "transition_levels": [{"charges": "0/-1", "above_valence_band_eV": 1.11, "below_conduction_band_eV": 7.46}]}, "ground_state": {"method": "r²SCAN", "program": "our DFT code", "energy_above_hull_meV_per_atom": 0, "magnetic_order": "none"}, "notes_on_the_results": {"notes": ["VASP then ran HSE06 on two of the defect's structures and on the perfect cell, with the atoms held. Those are the states that were stable in r²SCAN or might become so, and the hybrid hasn't tested any other charge. The valence-band top is the perfect cell's highest level, moved by r²SCAN's step from its k-point to the true top, and the gap of 8.6 eV is HSE06's by our DFT code.", "As the Fermi level rises through the gap, the defect's charge goes from 0 to −1. (0/−1) lies 1.11 eV above the valence-band top and 7.46 eV below the conduction-band bottom. No positive state was found to be stable in the gap (but no starting structure put a second hole into the first one's distortion).", "Counting from the valence-band top, the study from r²SCAN's energies, in the same gap, has (0/−1) at 2.69 eV. That study's energy at a charge of 0 isn't plain r²SCAN's, whose self-interaction tends to spread a carrier. The trapped hole's energy is taken from its orbital, as calculated in the same structure without that carrier.", "At a charge of −1, it has 6 F at 1.90 Å, where Ge had 6 F at 1.80 Å. At a charge of 0, with one unpaired electron and 78% of the atoms' spin on one F, it has 6 F at 1.82 to 2.22 Å, where Ge had 6 F at 1.80 Å, and lies 0.3 Å off the site.", "With self-interaction taken out, the study in r²SCAN traps a hole 2.69 eV from the valence-band top, at a charge of 0. Methods can differ by half an eV or more on such a carrier, even on one structure.", "HSE06 often makes so wide a gap too narrow, by a few tenths of an eV or, in the widest, by over 2 eV, so levels may lie further from one edge or both than is given, and one just inside the true gap may be missed."]}, "run_times": {"this_property": ["Our DFT code, r²SCAN single point (8 atoms, 100 k-points): 8 s on 4 vCPUs (AMD EPYC).", "Our DFT code, HSE06 single point (8 atoms, 54 k-points): 12 s on 16 vCPUs (AMD EPYC).", "Our DFT code, r²SCAN single point with band energies (8 atoms, 160 k-points, bands at 4 k-points): 9 s on 4 vCPUs (AMD EPYC).", "Our DFT code, r²SCAN DFPT Γ-point phonons, permittivity and Born charges with their ground state (8 atoms, 100 k-points, further k-points of its own for the field's response): 12 s on 16 vCPUs (AMD EPYC).", "pydefect, finite-size charge corrections, 16 runs: 2 to 3 s each on 4 vCPUs (AMD EPYC), summing to 42 s.", "Its runs, timed or not, include those on the perfect crystal, and the semilocal search for the defect's structures."]}}